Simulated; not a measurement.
{"formula": "InGa3", "space_group": "P6_3/mmc", "property": "Bader charges", "method": {"name": "r²SCAN, with Bader's analysis of the density", "program": "our DFT code", "known_error": "In our tests on over 100 crystals, our DFT code's and VASP's mean charges of an element differed by 0.01 e in the median, and by about 0.3 e at most, in perchlorates, where our DFT code's match a calculation with all the electrons."}, "notes": ["A Bader charge is not an oxidation state: in a salt it's usually smaller, and in an alloy it also counts how the atoms share the space.", "Our own script averages the atoms' charges, and gives any maximum of the density on a bond between two like atoms of a non-metal or metalloid to those atoms.", "Electrons between the atoms, as in an electride, count as an atom's unless the density has a maximum there."], "caution": "The crystal's structure or ground state is in some doubt; see the notes after the results.", "structure": {"cell": {"a": 6.222, "c": 4.841}, "sites": [["In", "2c", "1/3", "2/3", 0.25], ["Ga", "6h", 0.8432, 0.6864, 0.25]], "relaxed_in": "r²SCAN", "starting_structure": "a calculated one from the Alexandria database"}, "values": {"mean_charges_e": {"In": 0.2, "Ga": -0.07}, "mean_basin_volumes_Å3": {"In": 22.4, "Ga": 19.6}}, "ground_state": {"method": "r²SCAN", "program": "our DFT code", "energy_above_hull_meV_per_atom": 150, "magnetic_order": "none"}, "notes_on_the_results": {"notes": ["The remaining notes are on the crystal's structure and ground state.", "Started from a learned potential's guess instead, DFT relaxes the crystal into another form, with space group P6_3/mmc and 21.03 Å³ per atom, which is 3 meV per atom lower.", "Another structure of this formula, one from Alexandria in space group Cmcm, lies 74 meV per atom below the crystal."]}, "run_times": {"this_property": ["Our DFT code, r²SCAN single point with Bader charges (8 atoms, 704 k-points): 10 s on 4 vCPUs (AMD EPYC)."]}}